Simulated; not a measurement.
{"formula": "Rh3Ga", "space_group": "I4/mmm", "property": "band gap", "method": {"name": "HSE06, without phonons or spin–orbit coupling", "program": "dft", "known_error": "In our tests HSE06 closed several narrow gaps, of up to 0.3 eV, and an optical one of 0.75 eV. A zero can also be false where the real crystal has a lower symmetry."}, "structure": {"cell": {"a": 3.85, "c": 7.417}, "sites": [["Rh", "2a", 0, 0, 0], ["Rh", "4d", 0, 0.5, 0.25], ["Ga", "2b", 0, 0, 0.5]], "relaxed_in": "r²SCAN", "starting_structure": "a calculated one from the Materials Project"}, "values": {"band_gap_eV": 0.0}, "ground_state": {"method": "r²SCAN", "program": "dft", "energy_above_hull_meV_per_atom": 14, "band_gap_eV": 0.0, "magnetic_order": "none"}, "run_times": {"this_property": ["HSE06 single point with band energies (4 atoms, 245 k-points, bands at 11 k-points): 12 s on 16 vCPUs (Intel Xeon)."]}}